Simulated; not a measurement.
{"formula": "Rb4Ac3PuO8", "space_group": "R-3m", "property": "Bader charges", "method": {"name": "r²SCAN+U (U = 1 eV on Pu), with Bader's analysis of the density", "program": "our DFT code", "known_error": "In our tests on over 100 crystals, our DFT code's and VASP's mean charges of an element differed by 0.01 e in the median, and by about 0.3 e at most, in perchlorates, where our DFT code's match a calculation with all the electrons."}, "notes": ["A Bader charge is not an oxidation state: in a salt it's usually smaller, and in an alloy it also counts how the atoms share the space.", "Our own script averages the atoms' charges, and gives any maximum of the density on a bond between two like atoms of a non-metal or metalloid to those atoms.", "The values leave out spin–orbit coupling.", "The remaining notes are on the crystal's structure and ground state.", "With spin–orbit coupling a gap in r²SCAN+U is usually too narrow, so it needn't be nearer the real one than the gap without.", "r²SCAN+U can choose the wrong magnetic order, or give one to a crystal that really has none."], "caution": "The crystal's structure or ground state is in some doubt; see the notes after the results.", "structure": {"cell": {"a": 7.631, "c": 19.693}, "sites": [["Rb", "3a", 0, 0, 0], ["Rb", "9e", 0.5, 0, 0], ["Ac", "9d", 0.5, 0, 0.5], ["Pu", "3b", 0, 0, 0.5], ["O", "6c", 0, 0, 0.2294], ["O", "18h", 0.1607, 0.8393, 0.5613]], "relaxed_in": "r²SCAN+U (U = 1 eV on Pu)", "starting_structure": "a calculated one from the Alexandria database"}, "values": {"mean_charges_e": {"Rb": 0.8, "Ac": 2.16, "Pu": 2.03, "O": -1.47}, "mean_basin_volumes_Å3": {"Rb": 26.0, "Ac": 22.7, "Pu": 19.8, "O": 17.4}}, "ground_state": {"method": "r²SCAN+U", "program": "our DFT code", "energy_above_hull_meV_per_atom": 8, "magnetic_order": "antiferromagnetic"}, "notes_on_the_results": {"notes": ["The remaining notes are on the crystal's structure and ground state.", "The ground state's moments on plutonium are the spins alone, without the orbital moments that spin–orbit coupling brings. The real moments on plutonium, and their order, may be quite different, or they may vanish.", "An order of the f orbitals shifts atoms by up to 0.01 Å, which is averaged out in the structure that is given.", "The ground state's band edges weren't searched for again with spin–orbit coupling, so its gap with that may be too wide."]}, "run_times": {"this_property": ["Our DFT code, r²SCAN+U single point with Bader charges (32 atoms, 64 k-points, spin-polarised): 2.3 min on 16 vCPUs (Intel Xeon)."]}}